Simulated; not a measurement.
{"series": "the step X–H + H on an anion → bare X + H₂, in a cell of charge +1 (X is the site's own atom), at the dangling bonds in a stack of Al₂O₃ on Ge(001)", "what_changes": "the site", "about": "These values are gathered from the members' own records, and the series may have further members that aren't given here. A pair of members is compared in the methods that have both. The methods disagree on it if two put it in opposite orders, each by more than any stated margin, and it's otherwise too close to tell if one is within that margin. Signs are counted likewise. A percentage is null where the mean size is within the margin. Agreement between methods doesn't show that they're right.", "quantities": [{"quantity": "the barrier from the start, in eV", "methods_and_checks": ["Plane-wave PAW DFT, with waves that fade out about a cutoff of 510 eV and end at 561, the one k-point (¼, ¼, ¼) and 0.01 eV of Gaussian smearing. A learned potential proposed each route, and r²SCAN and HSE06 each relaxed its ends and its elastic band, unless a member's note says otherwise. The other hybrids are single points on HSE06's path, and the other functionals on r²SCAN's. Each member has its own lowest route, so the partner atoms can differ, as well as what the series changes. A route has a start and an end. Each is this route's own local minimum, with the reactants or the products side by side, and their lowest form can lie well under it. A site alone was relaxed once from the clean stack's structure, with no search for lower forms. Against 10 measured activation energies of H₂'s reaction with dangling bonds and of the H's loss, with zero-point terms, HSE06 was 0.35 eV off on average (16% of their size). That missed our marks, but beat predicting no change between like cases. The others' mean misses were: HISS 0.36 eV (17%), r²SCAN 0.39 eV (18%). At the Si and Ge of a channel, its barriers counted from H₂ in the gas were on average 0.33 eV too low (21%), and its energies to free an H atom 0.48 eV too high (18%). Some of the measured barriers count from H₂ dissolved in the oxide, which could move that first error by 0.1 eV (6%) either way. Those are all in Si, SiGe, SiC or SiO₂, and no other material's, passivant's or step's energy was checked. For Al₂O₃ on Ge(001), the HSE06 barrier for holes from Ge into amorphous Al₂O₃, as a mean over its interfaces, is 0.90 eV (28%) under one laboratory's measurement. "], "members": [{"member": "a dangling bond on Ge, backed by three Ge, at H104, 0.7 Å into the Ge from interface 1, the upper (001) face of Ge under Al₂O₃", "note": "In HSE06 Ge93 doesn't end bare, but bonded to O189 too. In HSE06 and r²SCAN the program warned that an end may lie above its minimum, which would make the barrier from it too low. In r²SCAN another route's start, with the reactants placed otherwise, lies 0.06 eV under this one's, so the barrier from there is that much higher. The two paths differ in whether O167–Al229 changes, so some of the functionals' spread may come from that.", "HSE06": 2.3, "HISS": 2.53, "r²SCAN": 2.17}, {"member": "a dangling bond on Ge, backed by three Ge, at H116, 0.6 Å into the Ge from interface 2, the lower (001) face of Ge under Al₂O₃", "note": "In HSE06 the end reacted as it relaxed, so it was relaxed again with Ge6–H243 and O219–H244 held apart, at about a learned potential's distance. It is no minimum, and energies that count from it depend on that distance. In HSE06 and r²SCAN the program warned that the band's barrier is doubtful. In HSE06 and r²SCAN no point of the path is higher than its end, which stands for the top. In HSE06 the path dips at least 0.06 eV under its start on that side of the top, so the barrier from that dip is higher. In r²SCAN another route's start, with the reactants placed otherwise, lies 0.24 eV under this one's, so the barrier from there is that much higher.", "HSE06": 2.11, "HISS": 2.34, "r²SCAN": 1.89}, {"member": "a dangling bond on Ge, backed by two Ge and one O, at H102, 0.9 Å into the Ge from interface 1, the upper (001) face of Ge under Al₂O₃", "note": "In HSE06 the step between the relaxed ends differs from its name, as Ge86–Ge94 also breaks. The two paths differ in whether Ge86–Ge94 changes, so some of the functionals' spread may come from that.", "HSE06": 1.8, "HISS": 2.09, "r²SCAN": 1.66}, {"member": "a dangling bond on Ge, backed by two Ge and one O, at H114, 0.3 Å into the Ge from interface 2, the lower (001) face of Ge under Al₂O₃", "note": "In HSE06 Ge4 doesn't end bare, but bonded to O173 too. The two paths differ in whether O135–Al165 changes, so some of the functionals' spread may come from that.", "HSE06": 1.41, "HISS": 1.54, "r²SCAN": 1.27}], "agreement": {"margin": 0.05, "all methods": {"on_each_member's_sign": {"agree": 4, "disagree": 0}, "on_each_pair's_order": {"agree": 6, "disagree": 0}}, "HISS against HSE06": {"on_each_member's_sign": {"agree": 4, "disagree": 0}, "on_each_pair's_order": {"agree": 6, "disagree": 0}, "mean_difference": 0.22, "mean_absolute_difference_as_percent_of_the_mean_size": 11.5, "mean_absolute_difference_in_changes_between_members_as_percent_of_their_mean_size": 16.1}, "r²SCAN against HSE06": {"on_each_member's_sign": {"agree": 4, "disagree": 0}, "on_each_pair's_order": {"agree": 6, "disagree": 0}, "mean_difference": -0.157, "mean_absolute_difference_as_percent_of_the_mean_size": 8.3, "mean_absolute_difference_in_changes_between_members_as_percent_of_their_mean_size": 9.1}}}, {"quantity": "the reverse barrier, in eV", "methods_and_checks": ["Plane-wave PAW DFT, with waves that fade out about a cutoff of 510 eV and end at 561, the one k-point (¼, ¼, ¼) and 0.01 eV of Gaussian smearing. A learned potential proposed each route, and r²SCAN and HSE06 each relaxed its ends and its elastic band, unless a member's note says otherwise. The other hybrids are single points on HSE06's path, and the other functionals on r²SCAN's. Each member has its own lowest route, so the partner atoms can differ, as well as what the series changes. A route has a start and an end. Each is this route's own local minimum, with the reactants or the products side by side, and their lowest form can lie well under it. A site alone was relaxed once from the clean stack's structure, with no search for lower forms. Against 10 measured activation energies of H₂'s reaction with dangling bonds and of the H's loss, with zero-point terms, HSE06 was 0.35 eV off on average (16% of their size). That missed our marks, but beat predicting no change between like cases. The others' mean misses were: HISS 0.36 eV (17%), r²SCAN 0.39 eV (18%). At the Si and Ge of a channel, its barriers counted from H₂ in the gas were on average 0.33 eV too low (21%), and its energies to free an H atom 0.48 eV too high (18%). Some of the measured barriers count from H₂ dissolved in the oxide, which could move that first error by 0.1 eV (6%) either way. Those are all in Si, SiGe, SiC or SiO₂, and no other material's, passivant's or step's energy was checked. For Al₂O₃ on Ge(001), the HSE06 barrier for holes from Ge into amorphous Al₂O₃, as a mean over its interfaces, is 0.90 eV (28%) under one laboratory's measurement. "], "members": [{"member": "a dangling bond on Ge, backed by three Ge, at H104, 0.7 Å into the Ge from interface 1, the upper (001) face of Ge under Al₂O₃", "note": "In HSE06 Ge93 doesn't end bare, but bonded to O189 too. In HSE06 and r²SCAN the program warned that an end may lie above its minimum, which would make the barrier from it too low. In r²SCAN another route's start, with the reactants placed otherwise, lies 0.06 eV under this one's, so the barrier from there is that much higher. The two paths differ in whether O167–Al229 changes, so some of the functionals' spread may come from that.", "HSE06": 1.39, "HISS": 1.51, "r²SCAN": 1.38}, {"member": "a dangling bond on Ge, backed by three Ge, at H116, 0.6 Å into the Ge from interface 2, the lower (001) face of Ge under Al₂O₃", "note": "In HSE06 the end reacted as it relaxed, so it was relaxed again with Ge6–H243 and O219–H244 held apart, at about a learned potential's distance. It is no minimum, and energies that count from it depend on that distance. In HSE06 and r²SCAN the program warned that the band's barrier is doubtful. In HSE06 and r²SCAN no point of the path is higher than its end, which stands for the top. In HSE06 the path dips at least 0.06 eV under its start on that side of the top, so the barrier from that dip is higher. In r²SCAN another route's start, with the reactants placed otherwise, lies 0.24 eV under this one's, so the barrier from there is that much higher.", "HSE06": 0.0, "HISS": 0.0, "r²SCAN": 0.0}, {"member": "a dangling bond on Ge, backed by two Ge and one O, at H114, 0.3 Å into the Ge from interface 2, the lower (001) face of Ge under Al₂O₃", "note": "In HSE06 Ge4 doesn't end bare, but bonded to O173 too. The two paths differ in whether O135–Al165 changes, so some of the functionals' spread may come from that.", "HSE06": 0.2, "HISS": 0.18, "r²SCAN": 0.2}], "agreement": {"margin": 0.05, "all methods": {"on_each_member's_sign": {"agree": 2, "disagree": 0, "too_close_to_tell": 1}, "on_each_pair's_order": {"agree": 3, "disagree": 0}}, "HISS against HSE06": {"on_each_member's_sign": {"agree": 2, "disagree": 0, "too_close_to_tell": 1}, "on_each_pair's_order": {"agree": 3, "disagree": 0}, "mean_difference": 0.0333, "mean_absolute_difference_as_percent_of_the_mean_size": 8.8, "mean_absolute_difference_in_changes_between_members_as_percent_of_their_mean_size": 10.1}, "r²SCAN against HSE06": {"on_each_member's_sign": {"agree": 2, "disagree": 0, "too_close_to_tell": 1}, "on_each_pair's_order": {"agree": 3, "disagree": 0}, "mean_difference": -0.00333, "mean_absolute_difference_as_percent_of_the_mean_size": 0.6, "mean_absolute_difference_in_changes_between_members_as_percent_of_their_mean_size": 0.7}}}, {"quantity": "the reaction energy, in eV", "methods_and_checks": ["Plane-wave PAW DFT, with waves that fade out about a cutoff of 510 eV and end at 561, the one k-point (¼, ¼, ¼) and 0.01 eV of Gaussian smearing. A learned potential proposed each route, and r²SCAN and HSE06 each relaxed its ends and its elastic band, unless a member's note says otherwise. The other hybrids are single points on HSE06's path, and the other functionals on r²SCAN's. Each member has its own lowest route, so the partner atoms can differ, as well as what the series changes. A route has a start and an end. Each is this route's own local minimum, with the reactants or the products side by side, and their lowest form can lie well under it. A site alone was relaxed once from the clean stack's structure, with no search for lower forms. Against 10 measured activation energies of H₂'s reaction with dangling bonds and of the H's loss, with zero-point terms, HSE06 was 0.35 eV off on average (16% of their size). That missed our marks, but beat predicting no change between like cases. The others' mean misses were: HISS 0.36 eV (17%), r²SCAN 0.39 eV (18%). At the Si and Ge of a channel, its barriers counted from H₂ in the gas were on average 0.33 eV too low (21%), and its energies to free an H atom 0.48 eV too high (18%). Some of the measured barriers count from H₂ dissolved in the oxide, which could move that first error by 0.1 eV (6%) either way. Those are all in Si, SiGe, SiC or SiO₂, and no other material's, passivant's or step's energy was checked. For Al₂O₃ on Ge(001), the HSE06 barrier for holes from Ge into amorphous Al₂O₃, as a mean over its interfaces, is 0.90 eV (28%) under one laboratory's measurement. "], "members": [{"member": "a dangling bond on Ge, backed by three Ge, at H104, 0.7 Å into the Ge from interface 1, the upper (001) face of Ge under Al₂O₃", "note": "In HSE06 Ge93 doesn't end bare, but bonded to O189 too. In HSE06 and r²SCAN the program warned that an end may lie above its minimum, which would make the barrier from it too low. In r²SCAN another route's start, with the reactants placed otherwise, lies 0.06 eV under this one's, so the barrier from there is that much higher. The two paths differ in whether O167–Al229 changes, so some of the functionals' spread may come from that.", "HSE06": 0.9, "HISS": 1.02, "r²SCAN": 0.79}, {"member": "a dangling bond on Ge, backed by three Ge, at H116, 0.6 Å into the Ge from interface 2, the lower (001) face of Ge under Al₂O₃", "note": "In HSE06 the end reacted as it relaxed, so it was relaxed again with Ge6–H243 and O219–H244 held apart, at about a learned potential's distance. It is no minimum, and energies that count from it depend on that distance. In HSE06 and r²SCAN the program warned that the band's barrier is doubtful. In HSE06 and r²SCAN no point of the path is higher than its end, which stands for the top. In HSE06 the path dips at least 0.06 eV under its start on that side of the top, so the barrier from that dip is higher. In r²SCAN another route's start, with the reactants placed otherwise, lies 0.24 eV under this one's, so the barrier from there is that much higher.", "HSE06": 2.11, "HISS": 2.34, "r²SCAN": 1.89}, {"member": "a dangling bond on Ge, backed by two Ge and one O, at H114, 0.3 Å into the Ge from interface 2, the lower (001) face of Ge under Al₂O₃", "note": "In HSE06 Ge4 doesn't end bare, but bonded to O173 too. The two paths differ in whether O135–Al165 changes, so some of the functionals' spread may come from that.", "HSE06": 1.2, "HISS": 1.37, "r²SCAN": 1.07}], "agreement": {"margin": 0.05, "all methods": {"on_each_member's_sign": {"agree": 3, "disagree": 0}, "on_each_pair's_order": {"agree": 3, "disagree": 0}}, "HISS against HSE06": {"on_each_member's_sign": {"agree": 3, "disagree": 0}, "on_each_pair's_order": {"agree": 3, "disagree": 0}, "mean_difference": 0.173, "mean_absolute_difference_as_percent_of_the_mean_size": 12.4, "mean_absolute_difference_in_changes_between_members_as_percent_of_their_mean_size": 9.1}, "r²SCAN against HSE06": {"on_each_member's_sign": {"agree": 3, "disagree": 0}, "on_each_pair's_order": {"agree": 3, "disagree": 0}, "mean_difference": -0.153, "mean_absolute_difference_as_percent_of_the_mean_size": 10.9, "mean_absolute_difference_in_changes_between_members_as_percent_of_their_mean_size": 9.1}}}]}